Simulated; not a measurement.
{"formula": "Nd2GeB2O8", "space_group": "Pbcn", "property": "Bader charges", "method": {"name": "r²SCAN, with Bader's analysis of the density", "program": "our DFT code", "known_error": "In our tests on ten compounds of lanthanides with 4f in the core, our DFT code's charge on the lanthanide was 0.03 to 0.08 e higher than VASP's, and no other element's differed by more."}, "notes": ["Sites are numbered by element in the order of the structure's list, and are given only where an element's atoms differ by 0.05 e or more.", "A Bader charge is not an oxidation state: in a salt it's usually smaller, and in an alloy it also counts how the atoms share the space.", "Our own script averages the atoms' charges, and gives any maximum of the density on a bond between two like atoms of a non-metal or metalloid to those atoms.", "The remaining notes are on the crystal's structure and ground state.", "Nd is calculated as trivalent, with its 4f electrons held in the core, so their moment and levels are left out. Its PAW file is pslibrary's, regenerated with an added f projector that was set by agreement with VASP.", "The gap in r²SCAN is usually too narrow, but the 4f levels that are left out, above all Pr's and Tb's, can really lie inside a wide gap, and make the real one narrower still."], "values": {"mean_charges_e": {"Nd": 2.29, "Ge": 2.47, "B": 2.42, "O": -1.49}, "charges_of_unlike_sites_e": {"O1": -1.35, "O2": -1.45, "O3": -1.54, "O4": -1.61}, "mean_basin_volumes_Å3": {"Nd": 16.0, "Ge": 7.7, "B": 1.2, "O": 13.1}}, "structure": {"cell": {"a": 13.746, "b": 4.487, "c": 9.499}, "sites": [["Nd", "8d", 0.1405, 0.0431, 0.0263], ["Ge", "4c", 0, 0.5756, 0.25], ["B", "8d", 0.2002, 0.4663, 0.2956], ["O", "8d", 0.0046, 0.2063, 0.8994], ["O", "8d", 0.1061, 0.3499, 0.2335], ["O", "8d", 0.1923, 0.461, 0.4461], ["O", "8d", 0.2194, 0.2275, 0.7396]], "relaxed_in": "r²SCAN", "starting_structure": "a measured one from the Crystallography Open Database"}, "ground_state": {"method": "r²SCAN", "program": "our DFT code", "energy_above_hull_meV_per_atom": 0, "magnetic_order_without_4f_moments": "none"}, "run_times": {"this_property": ["Our DFT code, r²SCAN single point with Bader charges (52 atoms, 72 k-points): 85 s on 16 vCPUs (AMD EPYC)."]}}